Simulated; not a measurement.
{"film": "Rh", "face": "Rh(111)", "precursor": "Rh(MeCp)(chd)", "co_reactants": ["NH3"], "abbreviations": {"MeCpH": "1-methylcyclopentadiene, C6H8", "MeCp": "methylcyclopentadienyl, C6H7", "chd": "1,3-cyclohexadiene, C6H8", "C6H6": "benzene, C6H6"}, "about": "A calculated cycle of thermal atomic layer deposition (ALD), in growth on one face of the film itself, so it says nothing of nucleation on another material. Its values are calculated, and use a measurement only where they say so. The precursor and the process may never have been tried, and volatility wasn't calculated. * marks an adsorbed species, (g) a gas and (s) a solid. Formulas show which atoms are joined, and no multiple bonds.", "caveat": "In rev-vdW-DF2's tests of this slab with Cl, CO and an adatom, a finer k-mesh than the energies' moved an energy of adsorption by up to 0.01 eV (0.6%), a wider cell (where the site was the same) by 0.04 eV (2.1%), and more held layers by 0.06 eV (3.0%), where the percentages are of those energies' mean size. The clean slab has no moment in rev-vdW-DF2, but r²SCAN+rVV10 has a magnetic state that is 3 meV an atom lower, which isn't used.", "series": ["Thermal ALD on Rh(111) with NH3, in which the metal's precursor changes", "Thermal ALD on Rh(111) from Rh(MeCp)(chd), in which the co-reactant changes", "Thermal ALD from Rh(MeCp)(chd) and NH3, in which the film or its face changes"], "conditions": "Rh(MeCp)(chd) at 10 Pa for 2 s, then NH3 at 100 Pa for 10 s, each followed by 5 s in vacuum.", "method": {"slab": "The slab was cut from the crystal at rev-vdW-DF2's lattice (a = 3.811 Å), and is 6.6 Å thick, with its lowest 50% of atoms held.", "dft": "Plane-wave PAW DFT in our DFT code. Each adsorbed fragment and each step was calculated alone on a slab about 11 to 14 Å wide. Learned potentials proposed poses and paths, and rev-vdW-DF2 gave the structures and the adsorbates' harmonic vibrations. r²SCAN+rVV10, optB88-vdW and RPBE are single points on those. optB88-vdW is close kin to rev-vdW-DF2, so their agreement shows little. RPBE has no dispersion, and can leave a molecule unbound on those structures, which acts as a false barrier to its landing, so its kinetics means little for bulky precursors. r²SCAN+rVV10 would make this slab a magnet, so for states with a moment it ran without spin, and rev-vdW-DF2's change with spin was added. ", "network": "The steps were listed by rule: the loss of each ligand, the scissions of small fragments, chosen transfers of H and of ligands, and the ways to volatile products. A step outside that list may be faster. A metal complex or silane that any of our cycles doses is taken only in the pose in which it lands, even where a step makes it on the face. Some have a form that is lower by 0.2 to about 2 eV, so such a step can be far too slow. A larger ligand breaks down only by the one or two routes that a rough search with the learned potential PET-MAD found easiest, and takes H in one order. That choice matters: for one Ru precursor, adding other cycles' carbon fragments cut the growth 7 to 600 times, and the precursor's own deposition thousands of times.", "rates": "Harmonic transition-state theory, on the adsorbates' own modes less a saddle's lowest, with those under 50 cm⁻¹ raised to that, and ideal gases with their full entropy. There's no tunnelling, and equivalent paths count once. Diffusion and a molecule's landing in its adsorbed state are assumed to have no barrier. An atom joins or leaves a solid, with no barrier, as a bare adatom. On a flat face a lone one usually lies well above the solid, so the last ligand may leave more easily at a real step or island. A metal atom can also do so with one of the face's O, as at a kink, and in a further run with one halogen. Either can give etching, which may or may not be real. Where DFT's layers of a compound film's own elements, or of Al or Zn, gather into islands, atoms also pass straight between those and the solids, which can speed etching as well as growth, though a step's values are a lone adatom's. Other atoms first have to leave theirs.", "simulation": "Our own mean-field rate equations, with 15 sites a nm² and nothing fitted to measurements, ran from the clean face for up to 100 cycles. Residues can go on building up for thousands, so even a growth that isn't marked as still changing may later fall, or stop. By-products never return, one with a metal, Si or B but no C or H leaves no faster than its vapour pressure in that functional allows (where it isn't also a reactant, and the calculated solids and 100 Pa of O2 can make it up; RPBE's is often many powers of ten above the others', and can give false etching), and the face keeps its structure. In a cycle, residues stay on top and block the face, and a solid that their chemical potentials favour is only noted. The precursor was also run by itself, on the steps that all its cycles on this face share, and once more with its metal's carbides, nitrides, oxides and phosphides free to grow and one atomic layer of the film within reach. Any carbon of its own can also become graphite, with no barrier, in a third such run, and in no other. In those three its own O, and its N except on a nitride, are crowded as its other fragments are. No other solid has a surface of its own, so the model can miss the growth of an oxide that ends a real window. The cycles ended sooner only where they repeated exactly, or were very slow to integrate. Any others are marked as still changing if their deposit varied by over 5% plus 0.005 atoms a nm² in the last 30, unless they swing. A swing's mean can depend on the time steps. Bare foreign adatoms that are under 1e-20 a site name no solid, unless the face also holds islands of them, or bare carbon chains.", "crowding": "A fragment's binding weakens as in DFT's layers of it, or of one with the same two or more atoms other than H, and steeply beyond the densest, which a small cell can make too sharp for a large ligand. Any other, and NH3, is raised by the layer's spreading pressure times its van der Waals footprint, and if it's volatile by at most its binding. Any attraction in DFT's layers is left out, unless single atoms gather into islands. A gas with a calculated vapour pressure counts as volatile above 1e-4 Pa, a sharp switch that can itself start or stop the growth. Only this cycle's own layers lend their curves, so another cycle on this face may crowd the same fragment differently. A molecule that may lie on top of the layer takes almost no room, so one that evaporates slowly can pile up past a layer. A metal complex's saddle is raised as its reactants are, and any other by the mean of its two sides. There are no hydrogen bonds between unlike species, so NH3 and H2O are hindered too much. In 5678 of our rev-vdW-DF2 calculations of a fragment or a saddle in a layer of another, made after this rule was chosen, the mean rise was 0.52 eV, and 0.80 eV by this rule, whose mean error was 0.50 eV (77% of the rises' mean size). 40% of those layers were of O, CO, Cl or F, and 75% on pure metals. A full layer can jam, since a step's products need their whole size in it, which can give a false lack of growth. Growth can be very sensitive to those sizes: making one residue 7% smaller cut one cycle's a hundredfold, and giving fragments that differ only in H their own sizes, in place of one, moved some onsets by over 200 K, in several functionals alike. The model also assumes that H crowds only H, that bare metal atoms crowd only each other, that a co-reactant's own O, N, halogen, Si, B, Al or Zn species crowd only each other (but for O beside a halide or oxide precursor), and that all the rest crowd each other. In DFT's layers those groups do crowd each other. The assumption stands in for a real layer's defects and for reactions on top of it, so the groups' amounts can add up to more than a real face holds. One further run has a single group. Where a layer was calculated in two cells, and its lone fragment binds more strongly in the wider one than in the narrower, that gain is left out, as is any smaller repulsion."}, "checks_against_measurements": ["This model missed our pass mark against published processes (70% of each outcome right, and temperatures within 50 K, better than guessing their median and 75% in order). So did an earlier version, whose cases guided its changes. It ran at its own doses, on flat faces, and is fitted to no case, but wasn't built blind to any. Growth counted, self-limited or not, at any temperature that the paper tried, unless one foreign solid stayed favoured. The figures are rev-vdW-DF2's. Its new cases are too few for a pass. Of 6 processes that grew the metal, it grew it in 3, but all of those are just old cases with one more dose. In 6 that grew an oxide or a nitride, it grew no metal, but nothing else either. For 7 precursors, its temperatures of decomposition were a mean 219 K from the published ones (42% of the absolute temperature; +162 K with its sign), or 120 K (23%; +40 K) if their carbon can become graphite, against 85 K for guessing their median. Many of the published ones are only upper bounds, and one is disputed. On the old cases, which are no test of the changes, it grew the metal in 19 of the 24 that did (RPBE in 4, and rev-vdW-DF2 in 2 if every adsorbate crowds every other), and wrongly in 3 of the 11 that didn't. It was off by 78 K (16%; +58 K) in 18 lowest reported temperatures of growth, against 47 K for guessing, and by 267 K (50%; +255 K) in 8 of decomposition, or 126 K (24%; +37 K) with graphite, against 86 K. Temperatures outside 50 to 650 °C count as those ends, and without graphite 9 of the 15 precursors didn't decompose below 650 °C. Most of the processes that grew the metal burn the ligands of Ru, Rh or Ir, and none confirms the model's growth from a chloride, or of a silicide or an aluminide.", "Against the tabulated enthalpies of 26 whole reactions of 12 precursors (halides, carbonyls and RuO₄), for each molecule of precursor, the mean absolute error was 1.57 eV (47% of the mean size) in rev-vdW-DF2, 1.59 (47%) in r²SCAN+rVV10, 1.94 (57%) in optB88-vdW and 1.76 (52%) in RPBE. Every one was too far uphill in every method, so the methods' spread doesn't show this error. VASP repeated three of them in all but RPBE, and was a further 0.05 to 0.36 eV uphill (2% to 13% of the error). In rev-vdW-DF2, 93 differences between them of over 0.3 eV (5.1 on average) were 15% off, and 95% had the right sign. So rev-vdW-DF2 missed our pass mark (0.5 eV and 15%). For 3 that burn two precursors' ligands, the mean absolute error was 5.53 eV (8.9% of the mean size) in rev-vdW-DF2, 4.46 (7.1%) in r²SCAN+rVV10, 5.67 (9.1%) in optB88-vdW and 4.88 (7.8%) in RPBE. So rev-vdW-DF2 missed our pass mark (the same).", "Against 15 barriers of small molecules on Ru, Rh, Ir and NiAl, derived from measurements (three are those of functionals that match molecular beams, one of them RPBE), the mean absolute error was 0.41 eV (46% of the mean size) in rev-vdW-DF2, 0.50 (55%) in r²SCAN+rVV10, 0.35 (39%) in optB88-vdW and 0.16 (18%) in RPBE. On average rev-vdW-DF2 put the 7 from the gas 0.56 eV (77%) too low, the 5 splittings on the surface 0.29 eV (31%) too low and the 3 recombinations 0.28 eV (22%) too high. In rev-vdW-DF2, 29 differences between them of over 0.2 eV (0.87 on average) were 58% off, and 86% had the right sign. So rev-vdW-DF2 missed our pass mark (0.2 eV and 25%, with differences under 50% off and 85% right in sign). RPBE met it. Trends between faces are barely tested. No measured case had a halogen, a precursor or a large ligand, or was on Mo or a silicide.", "Against 9 binding energies of H, O and small molecules on Ru, Rh and Ir, derived from measurements, the mean absolute error was 0.33 eV (29% of the mean size) in rev-vdW-DF2, 0.49 (43%) in r²SCAN+rVV10, 0.33 (29%) in optB88-vdW and 0.29 (25%) in RPBE. In rev-vdW-DF2, all of them were too strong. RPBE's error is mostly that of NH₃ and two alkanes, which it binds too weakly or not at all. In rev-vdW-DF2, 7 differences between them of over 0.2 eV (0.61 on average) were 25% off, and 100% had the right sign. So rev-vdW-DF2 missed our pass mark (0.2 eV and 25%, with differences under 50% off and 85% right in sign). Trends between faces are barely tested. No measured case had a halogen, a precursor or a large ligand, or was on Mo or a compound."], "this_network": {"fragments": 79, "steps": {"with a saddle": 104, "with no saddle on their lowest proposed path": 1, "with an estimated top": 1}, "layers": 13}, "how_steps_are_given": "Each functional's list is the reaction energy and the barrier (electronic, in eV), and log10 of the rate constant per second at 200, 300 and 400 °C. All are for the bare face, and count from reactants that lie apart, so crowding changes them. A rate is the constant times each reactant's coverage, and a landing's is for one site at its dose's pressure. The bonds and the prefactor are rev-vdW-DF2's, and the prefactor goes with the electronic barrier at 300 °C. The lists of fastest steps rank only scissions, chosen transfers and desorption, and not additions or most other reverse steps, which may be faster.", "cycle": {"simulation": "rev-vdW-DF2's at 400 °C", "outcome": "self-limited growth", "its last cycle's balance for each Rh atom, to two figures, without traces but with side reactions, which an endless supply of gas can make huge": "Rh(MeCp)(chd)(g) + 13 NH3(g) → Rh(s) + 0.24 C6H6(g) + 10 HCN(g) + 21 H2(g) + 1.2 N2(g)", "route": "One closed route along that cycle's net flows, for one unit of Rh. Others run beside it, so its net reaction needn't be the balance.", "net": {"reaction": "Rh(MeCp)(chd)(g) + 12 NH3(g) → Rh(s) + 12 HCN(g) + 39/2 H2(g)", "electronic energy, and free energy at 200, 300 and 400 °C with each gas at 1 bar, in eV": {"rev-vdW-DF2": [25.45, 9.01, 6.52, 3.98], "r²SCAN+rVV10": [28.35, 11.91, 9.42, 6.88], "optB88-vdW": [24.07, 7.63, 5.14, 2.6], "RPBE": [23.82, 7.38, 4.89, 2.35]}, "agreement": "The functionals agree on the sign at 300 °C, where they differ by up to 4.53 eV, or 70% of its mean size.", "by_other_methods": {"about": "Enthalpy at 298 K, partly from measurement. The gases and the solid's free atoms are in each method, in Gaussians, with rev-vdW-DF2's vibrations. The atoms condense by their elements' measured enthalpies of sublimation (CRC Handbook, 2000), and a compound forms from its elements in rev-vdW-DF2. It has no spin–orbit coupling, whose lowering of a heavy atom would put deposition further downhill. No rate or simulation uses it. Against the tabulated enthalpies of 12 reductions of gaseous halides and oxides by H₂, the mean absolute error was 0.46 eV (20% of the mean size) in ωB97M-V, 0.55 (23%) in ωB97M(2) and 0.35 (15%) in CCSD(T). So ωB97M-V missed our pass mark (0.5 eV and 15%). On the 26 reactions by which the slabs' methods were checked, the mean absolute error was 0.72 eV (21% of the mean size) in ωB97M-V, 0.85 (25%) in ωB97M(2) and 0.32 (9.4%) in CCSD(T). On the 3 that burn ligands, the mean absolute error was 1.68 eV (2.7% of the mean size) in ωB97M-V, 1.68 (2.7%) in ωB97M(2) and 0.32 (2.1%) in CCSD(T) (on the 1 that gave a value). No scored case had Rh or Ir.", "enthalpy_at_25_°C_eV": {"CCSD(T)": 19.97, "ωB97M-V": 21.19, "ωB97M(2)": 20.87}}}, "doses": [{"dose": "Rh(MeCp)(chd)", "sum": "Rh(MeCp)(chd)(g) → Rh(s) + CCHCHCHC* + 7/4 CCHCHC* + 17/4 H2(g)", "steps": [{"step": "Rh(MeCp)(chd)(g) → Rh(MeCp)(chd)*", "rev-vdW-DF2": [-1.35, 0.0, 3.7, 3.7, 3.6], "r²SCAN+rVV10": [-1.73, 0.0, 3.7, 3.7, 3.6], "optB88-vdW": [-1.36, 0.0, 3.7, 3.7, 3.6], "RPBE": [0.51, 0.51, -6.1, -5.1, -4.3]}, {"step": "Rh(MeCp)(chd)* → Rh(cyclo[C(CH2)CHCHCHCH])(chd)* + H*", "rev-vdW-DF2": [-2.24, 0.35, 10.3, 10.7, 11.1], "r²SCAN+rVV10": [-2.54, 0.31, 10.7, 11.1, 11.4], "optB88-vdW": [-2.16, 0.45, 9.2, 9.9, 10.3], "RPBE": [-1.04, 0.53, 8.4, 9.1, 9.7], "bonds_at_the_saddle": "C–H 1.43 Å", "log10_prefactor": 13.8}, {"step": "Rh(cyclo[C(CH2)CHCHCHCH])(chd)* → Rh(chd)* + cyclo[C(CH2)CHCHCHCH]*", "note": "Its lowest proposed path had no saddle. Any further barrier is the height of a pose on that path over the lowest one.", "rev-vdW-DF2": [-0.29, 0.21, 10.7, 11.1, 11.3], "r²SCAN+rVV10": [-0.23, 0.2, 10.8, 11.1, 11.4], "optB88-vdW": [-0.29, 0.21, 10.7, 11.1, 11.3], "RPBE": [-0.85, 0.18, 11.0, 11.3, 11.6], "log10_prefactor": 12.9}, {"step": "Rh(chd)* → Rh(cyclo[CH2CHCHCHCHCH])* + H*", "rev-vdW-DF2": [-0.45, 0.58, 6.8, 7.7, 8.3], "r²SCAN+rVV10": [-0.64, 0.51, 7.5, 8.3, 8.8], "optB88-vdW": [-0.33, 0.63, 6.2, 7.2, 7.9], "RPBE": [0.3, 1.04, 1.8, 3.5, 4.8], "bonds_at_the_saddle": "C–H 1.18 Å", "log10_prefactor": 12.7}, {"step": "Rh(cyclo[CH2CHCHCHCHCH])* → Rh* + cyclo[CH2CHCHCHCHCH]*", "note": "Its top is the highest of several saddles.", "rev-vdW-DF2": [-0.04, 0.8, 4.4, 5.8, 6.9], "r²SCAN+rVV10": [-0.05, 0.88, 3.5, 5.1, 6.2], "optB88-vdW": [-0.01, 0.79, 4.4, 5.9, 6.9], "RPBE": [0.1, 0.73, 5.1, 6.4, 7.3], "bonds_at_the_saddle": "Rh–C 2.10 Å", "log10_prefactor": 12.8}, {"step": "cyclo[CH2CHCHCHCHCH]* → C6H6* + H*", "rev-vdW-DF2": [-0.6, 0.34, 10.4, 10.8, 11.2], "r²SCAN+rVV10": [-0.66, 0.33, 10.4, 10.9, 11.2], "optB88-vdW": [-0.53, 0.43, 9.5, 10.1, 10.5], "RPBE": [-0.47, 0.44, 9.3, 10.0, 10.4], "bonds_at_the_saddle": "C–H 1.51 Å", "log10_prefactor": 13.8}, {"step": "cyclo[C(CH2)CHCHCHCH]* → cyclo[C(CH)CHCHCHCH]* + H*", "rev-vdW-DF2": [0.47, 0.96, 4.2, 5.7, 6.8], "r²SCAN+rVV10": [0.44, 0.96, 4.2, 5.7, 6.8], "optB88-vdW": [0.59, 1.08, 2.9, 4.7, 5.9], "RPBE": [0.59, 1.08, 2.9, 4.7, 5.9], "bonds_at_the_saddle": "C–H 1.65 Å", "log10_prefactor": 14.2}, {"step": "C6H6* → cyclo[CCHCHCHCHCH]* + H*", "rev-vdW-DF2": [0.63, 1.13, 3.0, 4.9, 6.2], "r²SCAN+rVV10": [0.56, 1.11, 3.2, 5.1, 6.4], "optB88-vdW": [0.72, 1.22, 2.1, 4.1, 5.5], "RPBE": [0.7, 1.21, 2.2, 4.2, 5.6], "bonds_at_the_saddle": "C–H 1.72 Å", "log10_prefactor": 14.8}, {"step": "cyclo[C(CH)CHCHCHCH]* → cyclo[C(C)CHCHCHCH]* + H*", "rev-vdW-DF2": [-0.03, 0.57, 8.2, 9.1, 9.7], "r²SCAN+rVV10": [-0.13, 0.51, 8.8, 9.6, 10.1], "optB88-vdW": [0.06, 0.65, 7.3, 8.4, 9.1], "RPBE": [0.05, 0.63, 7.5, 8.5, 9.2], "bonds_at_the_saddle": "C–H 1.58 Å", "log10_prefactor": 14.1}, {"step": "cyclo[CCHCHCHCHCH]* → cyclo[CCCHCHCHCH]* + H*", "rev-vdW-DF2": [0.38, 1.03, 4.0, 5.8, 7.1], "r²SCAN+rVV10": [0.47, 1.14, 2.8, 4.8, 6.2], "optB88-vdW": [0.28, 0.94, 5.0, 6.6, 7.8], "RPBE": [-0.12, 0.56, 9.0, 9.9, 10.6], "bonds_at_the_saddle": "C–H 1.47 Å", "log10_prefactor": 14.8}, {"step": "cyclo[CCCHCHCHCH]* → CCHCHCHCHC*", "rev-vdW-DF2": [-0.56, 0.77, 5.6, 6.9, 7.9], "r²SCAN+rVV10": [-0.77, 0.78, 5.4, 6.8, 7.8], "optB88-vdW": [-0.36, 0.84, 4.8, 6.3, 7.3], "RPBE": [-0.05, 0.8, 5.2, 6.6, 7.6], "bonds_at_the_saddle": "C–C 1.95 Å", "log10_prefactor": 13.7}, {"step": "cyclo[C(C)CHCHCHCH]* → cyclo[C(C)CCHCHCH]* + H*", "rev-vdW-DF2": [0.6, 1.14, 3.0, 4.9, 6.2], "r²SCAN+rVV10": [0.61, 1.19, 2.4, 4.4, 5.8], "optB88-vdW": [0.59, 1.13, 3.1, 5.0, 6.3], "RPBE": [0.45, 1.01, 4.3, 6.0, 7.2], "bonds_at_the_saddle": "C–H 1.63 Å", "log10_prefactor": 14.9}, {"step": "cyclo[C(C)CCHCHCH]* → CCHCHCHCC*", "rev-vdW-DF2": [-0.41, 0.73, 6.2, 7.6, 8.5], "r²SCAN+rVV10": [-0.42, 0.79, 5.5, 7.0, 8.0], "optB88-vdW": [-0.47, 0.71, 6.4, 7.7, 8.6], "RPBE": [-0.63, 0.57, 7.9, 9.0, 9.7], "bonds_at_the_saddle": "C–C 1.94 Å", "log10_prefactor": 13.9}, {"step": "CCHCHCHCHC* → CCHCHCCHC* + H*", "rev-vdW-DF2": [0.15, 0.88, 6.1, 7.5, 8.4], "r²SCAN+rVV10": [0.08, 0.96, 5.3, 6.8, 7.8], "optB88-vdW": [0.28, 0.93, 5.6, 7.1, 8.1], "RPBE": [0.29, 0.82, 6.7, 8.0, 8.9], "bonds_at_the_saddle": "C–H 1.54 Å", "log10_prefactor": 15.2}, {"step": "CCHCHCCHC* → CHCCHCHC* + C*", "times": "1/4", "rev-vdW-DF2": [0.24, 1.34, -0.4, 2.0, 3.8], "r²SCAN+rVV10": [0.23, 1.43, -1.3, 1.3, 3.1], "optB88-vdW": [0.16, 1.23, 0.8, 3.0, 4.6], "RPBE": [0.08, 1.16, 1.5, 3.6, 5.1], "bonds_at_the_saddle": "C–C 2.15 Å", "log10_prefactor": 13.8}, {"step": "CCHCHCCHC* → CCHCHC* + CHC*", "times": "3/4", "rev-vdW-DF2": [0.28, 1.46, -1.2, 1.5, 3.3], "r²SCAN+rVV10": [0.19, 1.47, -1.3, 1.4, 3.2], "optB88-vdW": [0.33, 1.51, -1.7, 1.0, 2.9], "RPBE": [0.28, 1.5, -1.6, 1.1, 3.0], "bonds_at_the_saddle": "C–C 1.95 Å", "log10_prefactor": 14.3}, {"step": "CCHCHCHCC* → CCHCHCHC* + C*", "rev-vdW-DF2": [-0.44, 0.83, 4.7, 6.1, 7.1], "r²SCAN+rVV10": [-0.67, 0.8, 4.9, 6.3, 7.3], "optB88-vdW": [-0.29, 0.92, 3.7, 5.3, 6.4], "RPBE": [-0.06, 0.98, 3.0, 4.7, 6.0], "bonds_at_the_saddle": "C–C 1.97 Å", "log10_prefactor": 13.4}, {"step": "CHCCHCHC* → CCHCHC* + CH*", "times": "1/4", "rev-vdW-DF2": [-0.42, 0.83, 4.2, 5.6, 6.7], "r²SCAN+rVV10": [-0.61, 0.8, 4.5, 5.9, 6.9], "optB88-vdW": [-0.27, 0.89, 3.6, 5.1, 6.3], "RPBE": [-0.22, 0.88, 3.6, 5.2, 6.3], "bonds_at_the_saddle": "C–C 2.35 Å", "log10_prefactor": 13.0}, {"step": "C* + H* → CH*", "times": "1/2", "rev-vdW-DF2": [-0.28, 0.74, 5.5, 6.9, 7.8], "r²SCAN+rVV10": [-0.17, 0.82, 4.7, 6.2, 7.3], "optB88-vdW": [-0.35, 0.74, 5.5, 6.9, 7.9], "RPBE": [-0.37, 0.73, 5.6, 7.0, 8.0], "bonds_at_the_saddle": "C–H 1.61 Å", "log10_prefactor": 13.4}, {"step": "CHC* + CH* → CHCHC*", "times": "3/4", "rev-vdW-DF2": [0.07, 1.21, 0.1, 2.3, 3.9], "r²SCAN+rVV10": [0.16, 1.35, -1.4, 1.2, 2.9], "optB88-vdW": [0.0, 1.17, 0.5, 2.7, 4.2], "RPBE": [0.01, 1.19, 0.3, 2.5, 4.1], "bonds_at_the_saddle": "C–C 2.00 Å", "log10_prefactor": 13.0}, {"step": "CHCHC* + C* → CCHCHC*", "times": "3/4", "rev-vdW-DF2": [-0.54, 0.99, 2.3, 4.2, 5.5], "r²SCAN+rVV10": [-0.39, 1.15, 0.7, 2.8, 4.3], "optB88-vdW": [-0.56, 1.0, 2.2, 4.1, 5.4], "RPBE": [-0.59, 0.99, 2.4, 4.2, 5.5], "bonds_at_the_saddle": "C–C 2.08 Å", "log10_prefactor": 12.9}, {"step": "2 H* → H2*, with no saddle by assumption", "times": "17/4", "note": "Many starts of H2* fell apart as they relaxed on the learned potential PET-MAD, so the simulation lets it split and rejoin with no saddle, beside any path that has one. DFT didn't test that.", "reaction_energy_eV": {"rev-vdW-DF2": 0.57, "r²SCAN+rVV10": 0.62, "optB88-vdW": 0.53, "RPBE": 0.53}}, {"step": "H2* → H2(g)", "times": "17/4", "rev-vdW-DF2": [0.47, 0.47, 9.4, 10.2, 10.7], "r²SCAN+rVV10": [0.65, 0.65, 7.4, 8.6, 9.3], "optB88-vdW": [0.39, 0.39, 10.3, 10.9, 11.3], "RPBE": [0.22, 0.22, 12.0, 12.3, 12.6], "log10_prefactor": 14.3}, {"step": "Rh* → Rh(s)", "reaction_energy_eV": {"rev-vdW-DF2": -1.55, "r²SCAN+rVV10": -1.62, "optB88-vdW": -1.47, "RPBE": -1.36}}]}, {"dose": "NH3", "sum": "CCHCHCHC* + 7/4 CCHCHC* + 12 NH3(g) → 12 HCN(g) + 61/4 H2(g)", "steps": [{"step": "CCHCHCHC* → CHCHCHC* + C*", "rev-vdW-DF2": [0.58, 1.68, -4.7, -1.6, 0.5], "r²SCAN+rVV10": [0.44, 1.68, -4.7, -1.7, 0.5], "optB88-vdW": [0.71, 1.69, -4.8, -1.8, 0.4], "RPBE": [0.76, 1.72, -5.2, -2.0, 0.2], "bonds_at_the_saddle": "C–C 2.31 Å", "log10_prefactor": 13.1}, {"step": "CHCHCHC* → CCHCHC* + H*", "rev-vdW-DF2": [-0.25, 0.33, 10.8, 11.2, 11.5], "r²SCAN+rVV10": [-0.31, 0.3, 11.0, 11.4, 11.7], "optB88-vdW": [-0.21, 0.38, 10.2, 10.7, 11.1], "RPBE": [-0.23, 0.36, 10.4, 10.9, 11.3], "bonds_at_the_saddle": "C–H 1.57 Å", "log10_prefactor": 14.1}, {"step": "CCHCHC* → CHCHC* + C*", "times": "11/4", "rev-vdW-DF2": [0.54, 1.53, -2.7, 0.0, 2.0], "r²SCAN+rVV10": [0.39, 1.54, -2.8, 0.0, 1.9], "optB88-vdW": [0.56, 1.56, -3.1, -0.3, 1.7], "RPBE": [0.59, 1.58, -3.3, -0.4, 1.6], "bonds_at_the_saddle": "C–C 2.08 Å", "log10_prefactor": 13.5}, {"step": "CHCHC* → CHC* + CH*", "times": "11/4", "rev-vdW-DF2": [-0.07, 1.14, 2.0, 4.1, 5.5], "r²SCAN+rVV10": [-0.16, 1.19, 1.5, 3.6, 5.1], "optB88-vdW": [0.0, 1.17, 1.7, 3.8, 5.2], "RPBE": [-0.01, 1.18, 1.6, 3.7, 5.2], "bonds_at_the_saddle": "C–C 2.00 Å", "log10_prefactor": 14.1}, {"step": "NH3(g) → NH3*", "times": "12", "rev-vdW-DF2": [-1.14, 0.0, 5.3, 5.2, 5.2], "r²SCAN+rVV10": [-1.26, 0.0, 5.3, 5.2, 5.2], "optB88-vdW": [-1.13, 0.0, 5.3, 5.2, 5.2], "RPBE": [-0.59, 0.0, 5.3, 5.2, 5.2]}, {"step": "CHC* → CH* + C*", "times": "11/4", "rev-vdW-DF2": [-0.45, 0.87, 3.6, 5.2, 6.3], "r²SCAN+rVV10": [-0.57, 0.85, 3.9, 5.4, 6.5], "optB88-vdW": [-0.45, 0.86, 3.7, 5.2, 6.3], "RPBE": [-0.42, 0.87, 3.6, 5.1, 6.3], "bonds_at_the_saddle": "C–C 2.29 Å", "log10_prefactor": 12.8}, {"step": "CH* → C* + H*", "times": "11/2", "rev-vdW-DF2": [0.28, 1.03, 3.5, 5.2, 6.4], "r²SCAN+rVV10": [0.17, 0.98, 3.9, 5.6, 6.8], "optB88-vdW": [0.35, 1.09, 2.8, 4.6, 5.9], "RPBE": [0.37, 1.1, 2.7, 4.5, 5.9], "bonds_at_the_saddle": "C–H 1.61 Å", "log10_prefactor": 14.2}, {"step": "NH3* + N* → NH2* + NH*", "times": "12", "rev-vdW-DF2": [0.05, 1.18, 1.1, 3.0, 4.3], "r²SCAN+rVV10": [0.06, 1.26, 0.1, 2.2, 3.7], "optB88-vdW": [0.04, 1.16, 1.2, 3.1, 4.4], "RPBE": [0.16, 1.21, 0.7, 2.6, 4.0], "bonds_at_the_saddle": "N–H 1.15 Å, N–H 1.61 Å", "log10_prefactor": 13.3}, {"step": "NH2* → NH* + H*", "times": "12", "rev-vdW-DF2": [-0.28, 0.91, 5.2, 6.6, 7.6], "r²SCAN+rVV10": [-0.34, 0.91, 5.1, 6.5, 7.6], "optB88-vdW": [-0.22, 0.98, 4.4, 6.0, 7.1], "RPBE": [-0.19, 1.01, 4.0, 5.7, 6.8], "bonds_at_the_saddle": "N–H 1.41 Å", "log10_prefactor": 14.6}, {"step": "NH* → H* + N*", "times": "24", "rev-vdW-DF2": [0.08, 1.17, 2.4, 4.3, 5.7], "r²SCAN+rVV10": [-0.01, 1.18, 2.2, 4.2, 5.6], "optB88-vdW": [0.15, 1.23, 1.8, 3.8, 5.3], "RPBE": [0.13, 1.2, 2.0, 4.0, 5.4], "bonds_at_the_saddle": "N–H 1.46 Å", "log10_prefactor": 14.6}, {"step": "C* + N* → CN*", "times": "12", "rev-vdW-DF2": [0.47, 1.88, -6.2, -2.8, -0.4], "r²SCAN+rVV10": [0.58, 2.05, -8.1, -4.3, -1.6], "optB88-vdW": [0.36, 1.87, -6.2, -2.8, -0.3], "RPBE": [0.3, 1.81, -5.5, -2.2, 0.2], "bonds_at_the_saddle": "C–N 1.84 Å", "log10_prefactor": 13.7}, {"step": "CN* + H* → HCN*", "times": "12", "rev-vdW-DF2": [-0.02, 0.82, 4.6, 6.1, 7.2], "r²SCAN+rVV10": [0.11, 0.87, 4.0, 5.6, 6.8], "optB88-vdW": [-0.05, 0.84, 4.4, 5.9, 7.0], "RPBE": [-0.04, 0.81, 4.6, 6.1, 7.2], "bonds_at_the_saddle": "C–H 1.44 Å", "log10_prefactor": 13.3}, {"step": "HCN* → HCN(g)", "times": "12", "rev-vdW-DF2": [1.53, 1.53, 0.9, 3.6, 5.5], "r²SCAN+rVV10": [1.79, 1.79, -1.9, 1.4, 3.6], "optB88-vdW": [1.42, 1.42, 2.1, 4.7, 6.4], "RPBE": [0.79, 0.79, 8.8, 10.2, 11.1], "log10_prefactor": 17.1}, {"step": "2 H* → H2*, with no saddle by assumption", "times": "61/4", "values": "as above"}, {"step": "H2* → H2(g)", "times": "61/4", "values": "as above"}]}]}, "competing_reactions": {"fastest_steps_of_each_reactant_and_ligand": {"Rh(MeCp)(chd)*": [{"step": "Rh(MeCp)(chd)* → Rh(cyclo[C(CH2)CHCHCHCH])(chd)* + H*", "values": "as above"}, {"step": "Rh(MeCp)(chd)* → Rh(chd)* + (MeCp)*", "note": "Its top isn't a converged saddle, but is held where a learned potential's was.", "rev-vdW-DF2": [-2.11, 0.34, 8.5, 9.1, 9.5], "r²SCAN+rVV10": [-2.26, 0.36, 8.3, 8.9, 9.4], "optB88-vdW": [-2.11, 0.34, 8.5, 9.1, 9.6], "RPBE": [-1.68, 0.43, 7.6, 8.4, 8.9], "log10_prefactor": 12.1}, {"step": "Rh(MeCp)(chd)* → Rh(cyclo[CH2CHCHCHCHCH])(MeCp)* + H*", "rev-vdW-DF2": [-2.38, 0.72, 6.3, 7.4, 8.2], "r²SCAN+rVV10": [-2.69, 0.77, 5.7, 7.0, 7.8], "optB88-vdW": [-2.24, 0.74, 6.1, 7.3, 8.1], "RPBE": [-0.91, 0.61, 7.5, 8.4, 9.1], "bonds_at_the_saddle": "C–H 1.48 Å", "log10_prefactor": 13.8}, {"step": "Rh(MeCp)(chd)* → Rh(MeCp)(chd)(g)", "rev-vdW-DF2": [1.35, 1.35, 3.0, 5.4, 7.1], "r²SCAN+rVV10": [1.73, 1.73, -1.1, 2.1, 4.3], "optB88-vdW": [1.36, 1.36, 2.8, 5.3, 7.0], "RPBE": [-0.51, 0.0, 13.0, 13.1, 13.1], "log10_prefactor": 17.3}], "NH3*": [{"step": "NH3* → NH3(g)", "rev-vdW-DF2": [1.14, 1.14, 4.3, 6.2, 7.5], "r²SCAN+rVV10": [1.26, 1.26, 3.0, 5.1, 6.5], "optB88-vdW": [1.13, 1.13, 4.4, 6.2, 7.5], "RPBE": [0.59, 0.59, 10.1, 11.0, 11.6], "log10_prefactor": 16.2}, {"step": "NH3* + NH* → 2 NH2*", "rev-vdW-DF2": [0.42, 1.15, 1.4, 3.3, 4.6], "r²SCAN+rVV10": [0.39, 1.19, 1.0, 2.9, 4.3], "optB88-vdW": [0.41, 1.15, 1.4, 3.3, 4.6], "RPBE": [0.48, 1.18, 1.1, 3.1, 4.4], "bonds_at_the_saddle": "N–H 1.21 Å, H–N 1.38 Å", "log10_prefactor": 13.4}, {"step": "NH3* + N* → NH2* + NH*", "values": "as above"}, {"step": "NH3* → NH2* + H*", "rev-vdW-DF2": [0.13, 1.37, -0.7, 1.6, 3.2], "r²SCAN+rVV10": [0.05, 1.38, -0.8, 1.5, 3.1], "optB88-vdW": [0.19, 1.42, -1.3, 1.1, 2.7], "RPBE": [0.29, 1.52, -2.3, 0.2, 2.0], "bonds_at_the_saddle": "N–H 1.43 Å", "log10_prefactor": 13.6}], "(MeCp)*": [{"step": "(MeCp)* → cyclo[C(CH2)CHCHCHCH]* + H*", "rev-vdW-DF2": [-0.42, 0.38, 10.3, 10.8, 11.2], "r²SCAN+rVV10": [-0.51, 0.34, 10.8, 11.2, 11.5], "optB88-vdW": [-0.34, 0.47, 9.3, 10.0, 10.5], "RPBE": [-0.21, 0.56, 8.4, 9.3, 9.8], "bonds_at_the_saddle": "C–H 1.42 Å", "log10_prefactor": 14.1}], "chd*": [{"step": "chd* → cyclo[CH2CHCHCHCHCH]* + H*", "rev-vdW-DF2": [-0.62, 0.29, 10.2, 10.7, 11.1], "r²SCAN+rVV10": [-0.73, 0.28, 10.3, 10.8, 11.1], "optB88-vdW": [-0.52, 0.32, 9.9, 10.4, 10.8], "RPBE": [-0.45, 0.31, 10.0, 10.5, 10.9], "bonds_at_the_saddle": "C–H 1.14 Å", "log10_prefactor": 13.3}, {"step": "chd* → chd(g)", "rev-vdW-DF2": [2.4, 2.4, -7.2, -2.7, 0.4], "r²SCAN+rVV10": [2.81, 2.81, -11.5, -6.3, -2.7], "optB88-vdW": [2.3, 2.3, -6.1, -1.9, 1.1], "RPBE": [0.7, 0.7, 11.0, 12.2, 13.1], "log10_prefactor": 18.4}]}, "the_precursor_alone": {"about": "One dose and purge of the precursor on the clean face at 400 °C, in rev-vdW-DF2's simulation.", "gases_given_off_less_taken_up_per_nm2": {"H2(g)": 6.8, "Rh(MeCp)(chd)(g)": -1.7, "C6H6(g)": 0.38, "chd(g)": 0.0058}, "left_on_each_nm2": {"CCHCHC*": 2.4, "CCHCHCHC*": 1.7}, "one_of_its_routes": "Rh(MeCp)(chd)(g) → Rh(s) + C6H6(g) + CCHCHCHC* + 1/4 CCHCHC* + 11/4 H2(g)", "steps": [{"step": "Rh(MeCp)(chd)(g) → Rh(MeCp)(chd)*", "values": "as above"}, {"step": "Rh(MeCp)(chd)* → Rh(cyclo[C(CH2)CHCHCHCH])(chd)* + H*", "values": "as above"}, {"step": "Rh(cyclo[C(CH2)CHCHCHCH])(chd)* → Rh(chd)* + cyclo[C(CH2)CHCHCHCH]*", "values": "as above"}, {"step": "Rh(chd)* → Rh(cyclo[CH2CHCHCHCHCH])* + H*", "values": "as above"}, {"step": "Rh(cyclo[CH2CHCHCHCHCH])* → Rh* + cyclo[CH2CHCHCHCHCH]*", "values": "as above"}, {"step": "cyclo[CH2CHCHCHCHCH]* → C6H6* + H*", "values": "as above"}, {"step": "cyclo[C(CH2)CHCHCHCH]* → cyclo[C(CH)CHCHCHCH]* + H*", "values": "as above"}, {"step": "C6H6* → C6H6(g)", "rev-vdW-DF2": [2.39, 2.39, -7.8, -3.4, -0.4], "r²SCAN+rVV10": [2.81, 2.81, -12.3, -7.1, -3.5], "optB88-vdW": [2.21, 2.21, -5.9, -1.8, 1.0], "RPBE": [0.61, 0.61, 11.1, 12.2, 13.0], "log10_prefactor": 17.6}, {"step": "cyclo[C(CH)CHCHCHCH]* → cyclo[C(C)CHCHCHCH]* + H*", "values": "as above"}, {"step": "cyclo[C(C)CHCHCHCH]* → cyclo[C(C)CCHCHCH]* + H*", "values": "as above"}, {"step": "cyclo[C(C)CCHCHCH]* → CCHCHCHCC*", "values": "as above"}, {"step": "CCHCHCHCC* → CCHCHCHC* + C*", "values": "as above"}, {"step": "C* + H* → CH*", "times": "1/2", "values": "as above"}, {"step": "CH* + C* → CHC*", "times": "1/4", "rev-vdW-DF2": [0.45, 1.33, -1.1, 1.3, 3.1], "r²SCAN+rVV10": [0.57, 1.42, -2.1, 0.5, 2.4], "optB88-vdW": [0.45, 1.31, -1.0, 1.5, 3.2], "RPBE": [0.42, 1.3, -0.8, 1.6, 3.3], "bonds_at_the_saddle": "C–C 2.29 Å", "log10_prefactor": 13.0}, {"step": "CHC* + CH* → CHCHC*", "times": "1/4", "values": "as above"}, {"step": "CHCHC* + C* → CCHCHC*", "times": "1/4", "values": "as above"}, {"step": "2 H* → H2*, with no saddle by assumption", "times": "11/4", "values": "as above"}, {"step": "H2* → H2(g)", "times": "11/4", "values": "as above"}, {"step": "Rh* → Rh(s)", "values": "as above"}]}, "by_thermodynamics": {"about": "Each reactant's most favourable overall reaction by itself or with the film, whatever its rate, among the calculated solids and this network's gases, by rev-vdW-DF2's free energy at 300 °C.", "Rh(MeCp)(chd)": {"reaction": "Rh(MeCp)(chd)(g) → Rh(s) + 33/4 C(s) + 15/4 CH4(g)", "electronic energy, and free energy at 200, 300 and 400 °C with each gas at 1 bar, in eV": {"rev-vdW-DF2": [-4.95, -6.7, -7.03, -7.34], "r²SCAN+rVV10": [-5.11, -6.86, -7.19, -7.49], "optB88-vdW": [-5.15, -6.9, -7.22, -7.53], "RPBE": [-4.02, -5.77, -6.1, -6.41]}, "agreement": "The functionals agree on the sign at 300 °C, where they differ by up to 1.12 eV, or 16% of its mean size."}, "NH3": {"reaction": "NH3(g) → 3/2 H2(g) + 1/2 N2(g)", "electronic energy, and free energy at 200, 300 and 400 °C with each gas at 1 bar, in eV": {"rev-vdW-DF2": [0.84, -0.01, -0.12, -0.24], "r²SCAN+rVV10": [0.99, 0.14, 0.03, -0.09], "optB88-vdW": [0.77, -0.08, -0.19, -0.31], "RPBE": [0.8, -0.05, -0.16, -0.28]}, "agreement": "The functionals disagree on the sign at 300 °C, where they differ by up to 0.22 eV, or 176% of its mean size."}}, "decomposition_in_the_gas": {"method": "Single points in Gaussian bases in our DFT code, on PBE0-D3(BJ) structures, for the single steps that a search with the learned potential OrbMol-v2 found likeliest. Saddles have transition-state theory's rates, and bonds that break without one a ceiling, from rejoining at every collision. The rates are for 10 Pa of the vapour in 100 Pa of N2, and are forward ones alone, so less is lost where the products rejoin. Surfaces, chains and routes of several steps aren't counted, and can be far faster. Against 5 measured rates of silanes' and aluminium alkyls' eliminations at high pressure, the rates were off by a mean factor of 18.1 in ωB97M-V, 19.8 in PBE0-D3(BJ) and 86.0 in r²SCAN-D4. As free-energy barriers, in ωB97M-V, 8 differences between them of over 0.2 eV (0.68 on average) were 29% off, and 100% had the right sign. So ωB97M-V missed our pass mark (tenfold, with differences under 50% off and 85% right in sign). No transition metal's rate was checked, nor the slowing at low pressure. These rates aren't in the simulation.", "Rh(MeCp)(chd)": {"fastest_at_400_°C": "Rh(MeCp)(chd) → Rh(MeCp) + chd", "doubts": ["A cyclic diene can pass its hydrogens to the metal and on to another ligand, or lose them as H2, in several steps, which the total lacks.", "Some of these results are doubtful; see the notes after them."], "log10 of a ceiling on the calculated channels' forward rate per second at 200, 300 and 400 °C": {"ωB97M-V": [-13.5, -7.5, -3.3], "PBE0-D3(BJ)": [-15.7, -9.3, -4.8], "r²SCAN-D4": [-18.0, -11.2, -6.4], "ωB97M(2)": [-20.7, -13.4, -8.3], "CCSD(T)": [-19.2, -12.2, -7.3]}, "notes_on_the_results": {"doubts": ["The fastest channel, Rh(MeCp)(chd) → Rh(MeCp) + chd, needs a change of spin, so its real rate may be lower by many powers of ten.", "ωB97M-V's energy of Rh(MeCp)(chd) → Rh(MeCp) + chd is 52 kJ/mol below CCSD(T)'s 373 (both electronic), so the main value is unsure."]}}, "NH3": {"fastest_at_400_°C": "NH3 → NH2 + H", "log10 of a ceiling on the calculated channels' forward rate per second at 200, 300 and 400 °C": {"ωB97M-V": [-38.2, -29.6, -23.6], "PBE0-D3(BJ)": [-36.8, -28.6, -22.7], "r²SCAN-D4": [-36.3, -28.1, -22.3], "ωB97M(2)": [-38.4, -29.8, -23.8], "CCSD(T)": [-37.9, -29.4, -23.5]}}}}, "simulated_growth": {"about": "Simulated every 25 °C. Growth is the metal's atoms a nm² in the last cycle, and counts from 0.15. It's unlimited, as in chemical vapour deposition, if it's over 30 or if a dose of the precursor by itself still deposits over a quarter as much after 200 to 1,900 s of it, on the shared steps, which lack any traps or routes that this cycle's add. That deposit may then still be changing, by tenfold or more. What one reactant deposits otherwise is named at about that share, and etching is a net loss of the metal. Such rates assume an endless supply of gas. Self-limited growth needn't be saturated, since the cycle may clear the residues that stop a reactant by itself. A window is where growth is self-limited, the metal's share of the deposit is within 9 at.% of the film's, the precursor doesn't go on depositing with its residues, and no foreign solid is named. One is named only if it's favoured at the end of every dose (in unlimited growth, of the precursor's), among the elements and the incomplete set of compounds, nearly all binary, that were calculated. The face also has to hold over one atom a nm² of each of its foreign elements, even if only in whole ligands, so a solid may be favoured within a window too. Of several, the one that gains most for each of its atoms is named, though another may be more stable. Where the cycles swing, and no solid passes that test in all of them, one that passes it in over half of them is named. Wherever growth passed those tests as self-limited, up to five cycles were also run with the precursor's dose 100 times as long, and likewise with that of any co-reactant with Al or Zn. The precursor's part of a deposit is its metal, and that co-reactant's is all the rest. Unless that part was then under 4.5 atoms a nm², or under 7.5 times the usual growth, whole runs followed with the dose 10 and 100 times as long, and one that swings gives its mean. A rise from one length to the next is steep if each usual dose's length adds over 0.15 atoms a nm², and over a quarter of the usual growth. Growth doesn't count as self-limited where that part passes 45 atoms a nm² (80 for the precursor on a metal, with a co-reactant of Si or B, or with one of Al or Zn where the precursor alone deposits under 0.15) with or after a steep rise, even if it then levels off. Where the hundredfold dose gave under 45, but over 13.5 and over 22.5 times the usual growth, a dose 1,000 times as long was run too, which counts only if its own rise is steep. All those runs start from the clean face, which a longer dose can poison sooner, so a rise can be missed. The amounts are given up to 400 °C, and not for the further runs. All four functionals put every checked deposition from a halide, a carbonyl or RuO4 too far uphill, by about half of its enthalpy's mean size, so a lack of growth, or etching, may be false even where they agree.", "doubt": "The precursor's carbon has no sink in the model's main runs, so any that stays shuts the face, and limits the growth by assumption. A lack of deposition by the precursor alone, or a window's upper end, is therefore no sign that it's stable. In the other limit, if its carbon can also become graphite with no barrier, which may be too easy, the precursor alone first goes on depositing at 375 °C in rev-vdW-DF2. Only bare C atoms and chains become graphite, so any other fragments can jam the face, and delay that by over 100 K. Whether rev-vdW-DF2 has a window rests on which adsorbates are assumed to crowd each other.", "rev-vdW-DF2": {"outcomes": {"50 to 350 °C": "no growth of Rh, with solid C favoured", "375 to 650 °C": "self-limited growth"}, "°C": [100, 150, 200, 250, 300, 350, 400], "Rh in a cycle": [0, 0, 0, 0, 0, 0, 1.8], "Rh from the precursor alone, with no sink for its carbon": [0, 0, 0, 0, 0, 0, 0], "Rh from the precursor alone, if its residues can form solids, and its carbon graphite, with no barrier": [0, 0, 0, 0, 0, 0, 2.4], "earlier_cycles_that_did_grow_where_the_last_doesn't,_if_ten_or_more": {"350 °C": 59}, "C left in broken ligands by its first dose": [17, 18, 19, 19, 19, 18, 18], "at_350_°C_where_the_cycles_give_no_growth": {"left_on_each_nm2": {"N*": 5.7, "CCHCHCHC*": 2.8, "CCHCHC*": 1.2}, "most_limiting_step": "C* + N* → CN*, in the dose and purge of NH3. Its barrier on the bare face is 1.88 eV. Made ten times faster both ways, it raises the growth a few cycles later from 0.0028 to 1.6, the most of 28 tried that pile up no residue. Over the last 20 of 200 more cycles the mean growth is 1.6 with that haste, and 0.0027 without."}}, "r²SCAN+rVV10": {"outcomes": {"50 to 375 °C": "no growth of Rh, with solid C favoured", "400 to 650 °C": "self-limited growth"}, "°C": [100, 150, 200, 250, 300, 350, 400], "Rh in a cycle": [0, 0, 0, 0, 0, 0, 1.9], "Rh from the precursor alone, with no sink for its carbon": [0, 0, 0, 0, 0, 0, 0], "Rh from the precursor alone, if its residues can form solids, and its carbon graphite, with no barrier": [0.013, 0, 0, 0, 0, 0, 2.7], "C left in broken ligands by its first dose": [18, 18, 19, 19, 19, 19, 19], "at_375_°C_where_the_cycles_give_no_growth": {"left_on_each_nm2": {"N*": 6.3, "CCHCHCHC*": 2.4, "CCHCHC*": 1.7}, "most_limiting_step": "CHCHC* → CHC* + CH*, in the dose and purge of NH3. Its barrier on the bare face is 1.19 eV. Made ten times faster both ways, it raises the growth a few cycles later from 0.0016 to 0.013, the most of 27 tried that pile up no residue. Over the last 20 of 200 more cycles the mean growth is 0.0041 with that haste, and 0.0016 without."}}, "optB88-vdW": {"outcomes": {"50 to 325 °C": "no growth of Rh, with solid C favoured", "350 °C": "self-limited growth, with solid C favoured", "375 to 650 °C": "self-limited growth"}, "°C": [100, 150, 200, 250, 300, 350, 400], "Rh in a cycle": [0, 0, 0, 0, 0, 0.7, 2.0], "Rh from the precursor alone, with no sink for its carbon": [0, 0, 0, 0, 0, 0, 0], "Rh from the precursor alone, if its residues can form solids, and its carbon graphite, with no barrier": [0, 0, 0, 0, 0, 0.021, 2.7], "C left in broken ligands by its first dose": [16, 17, 19, 19, 19, 19, 18], "at_325_°C_where_the_cycles_give_no_growth": {"left_on_each_nm2": {"N*": 6.2, "CCHCHCHC*": 2.2, "CCHCHC*": 1.9}, "most_limiting_step": "Rh(MeCp)(chd)* → Rh(cyclo[C(CH2)CHCHCHCH])(chd)* + H*, in the dose and purge of Rh(MeCp)(chd). Its barrier on the bare face is 0.45 eV. Made ten times faster both ways, it raises the growth a few cycles later from 0.0098 to 0.02, the most of 25 tried that pile up no residue. Over the last 20 of 200 more cycles the mean growth is 0.019 with that haste, and 0.0095 without."}}, "RPBE": {"outcomes": {"50 to 650 °C": "no growth of Rh"}, "°C": [100, 150, 200, 250, 300, 350, 400], "Rh in a cycle": [0, 0, 0, 0, 0, 0, 0], "Rh from the precursor alone, with no sink for its carbon": [0, 0, 0, 0, 0, 0, 0], "Rh from the precursor alone, if its residues can form solids, and its carbon graphite, with no barrier": [0, 0, 0, 0, 0, 0, 0], "C left in broken ligands by its first dose": [0, 0, 0, 0, 0, 0, 0], "at_400_°C_where_the_cycles_give_no_growth": {"left_on_each_nm2": {"N*": 2.7}, "most_limiting_step": "Rh(MeCp)(chd)* → Rh(cyclo[C(CH2)CHCHCHCH])(chd)* + H*, in the dose and purge of Rh(MeCp)(chd). Its barrier on the bare face is 0.53 eV. Made ten times faster both ways, it raises the growth a few cycles later from 7.6e-07 to 5.6e-06, the most of 37 tried that pile up no residue. Over the last 20 of 200 more cycles the mean growth is 5.6e-06 with that haste, and 7.6e-07 without."}}, "rev-vdW-DF2, if every adsorbate crowds every other": {"50 to 625 °C": "no growth of Rh, with solid C favoured", "650 °C": "unlimited growth, with solid C favoured"}}, "one_simulated_cycle": {"about": "Cycle 3 of rev-vdW-DF2's simulation at 400 °C, on each nm². Only the largest amounts are given.", "doses": [{"dose": "Rh(MeCp)(chd)", "gases_given_off_less_taken_up": {"H2(g)": 6.8, "Rh(MeCp)(chd)(g)": -1.8, "C6H6(g)": 0.43, "HCN(g)": 0.41, "N2(g)": 0.067, "chd(g)": 0.0088}, "left_after_its_purge": {"N*": 4.3, "CCHCHC*": 2.4, "CCHCHCHC*": 1.8}}, {"dose": "NH3", "gases_given_off_less_taken_up": {"H2(g)": 30, "NH3(g)": -23, "HCN(g)": 18, "N2(g)": 2.1}, "left_after_its_purge": {"N*": 4.8}}]}, "simulated_window_up_to_400_°C": {"rev-vdW-DF2": "375 to 400 °C", "r²SCAN+rVV10": "400 °C", "optB88-vdW": "375 to 400 °C", "RPBE": "none", "agreement": "The functionals disagree on whether there is one.", "rev-vdW-DF2, if every adsorbate crowds every other": "none", "what the precursor's own deposition leaves of each window if its carbon can also become graphite with no barrier": {"rev-vdW-DF2": "none", "r²SCAN+rVV10": "none", "optB88-vdW": "none"}, "caveat": "Within rev-vdW-DF2's window, a long dose of the precursor by itself favours solid C. It might go on decomposing on that solid, which the model can't show, so a real window may end far lower.", "solids_within_a_cycle": "At 400 °C rev-vdW-DF2 favours solid C after Rh(MeCp)(chd), by 0.83 eV an atom. The model keeps such atoms on top, for another dose to remove, so a real film may be less pure, or that solid.", "self-limited growth, without the window's other conditions": {"rev-vdW-DF2": "375 to 400 °C", "r²SCAN+rVV10": "400 °C", "optB88-vdW": "350 to 400 °C", "RPBE": "none"}}}